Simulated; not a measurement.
{"formula": "LaRhO3", "space_group": "Pnma", "property": "Seebeck coefficient against doping and temperature", "of": {"carriers": "electrons"}, "method": {"name": "Boltzmann equation at a constant relaxation time, on HSE06's bands with spin–orbit coupling, as our own script fitted them to its levels and r²SCAN's", "program": "The DFT code and BoltzTraP2 26.3.1", "known_error": "In our tests on 16 doped crystals with gaps under 1 eV in r²SCAN, it missed 66 measured coefficients by 20 μV/K in the median, and nine in ten by under 70."}, "notes": ["BoltzTraP2 interpolated the bands from 254 k-points that symmetry leaves distinct, and misses further points near the edges by about 3 meV.", "Each mass is that of one parabolic band with as many electrons and the same conductivity or Seebeck coefficient.", "The values without an axis are for grains of all orientations side by side.", "While one sign of carrier conducts, the coefficient depends on how the relaxation time changes with energy, and not on its length. The second set of values has scattering in proportion to the density of states, which in doped crystals missed measurements by more, nearly always falling short, and sometimes had the wrong sign.", "Doping only moves the Fermi level in the static crystal's bands, which is crude at 10²¹ per cm³. Phonon drag and polarons are left out, and whether the crystal can be so doped or so heated isn't calculated."], "caution": "Some of these results are doubtful; see the notes after them.", "structure": {"cell": {"a": 5.751, "b": 7.904, "c": 5.516}, "sites": [["La", "4c", 0.0616, 0.25, 0.4843], ["Rh", "4a", 0, 0, 0], ["O", "4c", 0.4759, 0.25, 0.5966], ["O", "8d", 0.2004, 0.5493, 0.6951]], "relaxed_in": "r²SCAN", "starting_structure": "a measured one from the Crystallography Open Database"}, "values": {"net_doping_per_cm3": [1e+18, 1e+19, 1e+20, 1e+21], "seebeck_coefficient_microvolt_per_K": {"300 K": [-639, -442, -252, -109], "600 K": [-747, -549, -353, -170], "900 K": [-795, -596, -399, -206]}, "seebeck_coefficient_with_scattering_by_density_of_states_microvolt_per_K": {"300 K": [-560, -363, -177, -68], "600 K": [-680, -482, -290, -135], "900 K": [-750, -552, -356, -180]}, "seebeck_coefficient_by_axis_microvolt_per_K": {"a": {"300 K": [-631, -434, -243, -99], "600 K": [-734, -536, -340, -160], "900 K": [-785, -586, -389, -198]}, "b": {"300 K": [-796, -600, -414, -176], "600 K": [-834, -636, -435, -217], "900 K": [-846, -648, -448, -240]}, "c": {"300 K": [-632, -434, -244, -97], "600 K": [-733, -535, -339, -158], "900 K": [-782, -584, -387, -196]}}, "conductivity_over_relaxation_time_1e18_per_ohm_m_s": {"300 K": [0.025, 0.25, 2.4, 23], "600 K": [0.023, 0.23, 2.3, 22], "900 K": [0.022, 0.22, 2.2, 22]}, "conductivity_over_relaxation_time_by_axis_1e18_per_ohm_m_s": {"a": {"300 K": [0.035, 0.35, 3.4, 29], "600 K": [0.03, 0.3, 2.9, 27], "900 K": [0.027, 0.27, 2.7, 26]}, "b": {"300 K": [0.0034, 0.034, 0.39, 9.9], "600 K": [0.0089, 0.09, 0.93, 12], "900 K": [0.012, 0.12, 1.2, 13]}, "c": {"300 K": [0.035, 0.35, 3.5, 29], "600 K": [0.03, 0.3, 3.0, 27], "900 K": [0.027, 0.27, 2.7, 26]}}, "fermi_level_above_the_conduction_band_bottom_eV": {"300 K": [-0.12, -0.06, 0.0, 0.11], "600 K": [-0.31, -0.19, -0.07, 0.08], "900 K": [-0.52, -0.34, -0.16, 0.05]}, "conductivity_mass_in_electron_masses": {"300 K": [1.1, 1.1, 1.2, 1.2], "600 K": [1.2, 1.2, 1.2, 1.3], "900 K": [1.3, 1.3, 1.3, 1.3]}, "seebeck_mass_in_electron_masses": {"300 K": [3.1, 3.1, 3.2, 4.0], "600 K": [3.6, 3.6, 3.6, 3.7], "900 K": [3.4, 3.4, 3.4, 3.4]}, "highest_power_factor_over_relaxation_time_1e10_W_per_m_K2_s": {"300 K": 27, "600 K": 64, "900 K": 91}, "doping_at_that_power_factor_per_cm3": {"300 K": 1e+21, "600 K": 1e+21, "900 K": 1e+21}, "seebeck_coefficient_at_that_power_factor_microvolt_per_K": {"300 K": -109, "600 K": -170, "900 K": -206}, "gap_of_these_bands_eV": 2.12}, "ground_state": {"method": "r²SCAN", "program": "dft", "energy_above_hull_meV_per_atom": 0, "magnetic_order": "none"}, "notes_on_the_results": {"notes": ["The bands are r²SCAN's, corrected by a fit to HSE06's own levels at 50 k-points. Near the edges the fit misses a point that is left out of it by about 9 meV, on average.", "The bands have a gap of 2.12 eV, against a gap of 0.83 eV in r²SCAN with spin–orbit coupling. HSE06 places f bands only roughly, so these results would be unreliable if the narrow f bands of La lay near a band edge, which this calculation doesn't tell.", "Within 0.3 eV of their bottom, the conduction bands have minima at Γ (one valley), at the zone-boundary point k = (0, 0.5, 0) (one valley, 0.03 eV higher), at the zone-boundary point k = (0.5, 0, 0.5) (one valley, shared by 2 bands, 0.09 eV higher) and at Γ (one valley, 0.17 eV higher). Here k is in the reciprocal axes of the conventional cell. Near the conduction band's bottom the fit misses one of HSE06's own levels by 25 meV, so a valley there may be only the fit's, and the electrons' masses and coefficients may be well off. Valleys with a barrier of under 15 meV between them count as one.", "The highest power factor is sought among the dopings of 10¹⁷ to 10²¹ per cm³ that give the coefficient the carriers' own sign, and leave the Fermi level within 0.5 eV of the gap. At 300, 600 and 900 K it is still rising at one of those limits.", "The remaining notes are on the crystal's structure and ground state.", "Learned potentials relaxed some other structures of this formula and put them higher, and DFT didn't calculate them, so one may still be lower.", "In our tests on compounds of Rh, Ir, Pd, Pt or Au with oxygen or a halogen, so narrow a gap in r²SCAN was typically 45 to 65% narrower than HSE06's, which may itself be too wide."]}, "run_times": {"this_property": ["r²SCAN+SOC single point with band energies, 7 runs (20 atoms, 72 k-points): from 20 s (bands at 8 k-points) to 83 s (bands at 68 k-points) on 16 vCPUs (AMD EPYC), summing to 5.8 min.", "Gaussian-process model of a hybrid's correction to the bands, 4 runs: 2 to 4 s each on 4 vCPUs (AMD EPYC), summing to 12 s.", "HSE06+SOC single point with band energies, 7 runs (20 atoms, 3×3×3 k-mesh, bands at 6 k-points, light settings): 93 s to 1.9 min each on 32 vCPUs (AMD EPYC), summing to 12 min.", "BoltzTraP2, band interpolation and Boltzmann transport (20 atoms, 16 bands, 254 irreducible k-points): 8 s on 4 vCPUs (AMD EPYC).", "BoltzTraP2, band interpolation and search for valleys (20 atoms, 16 bands, 254 irreducible k-points): 4 s on 4 vCPUs (AMD EPYC).", "Together these used 8.1 vCPU-hours."]}}